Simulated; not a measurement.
{"formula": "Sc2S3", "space_group": "C2/m", "property": "point defect", "of": {"defect": "Er on Sc's site", "site": ["Sc", "2d", 0, 0.5, 0.5]}, "method": {"name": "HSE06 supercell at one k-point, with the atoms held where r²SCAN left them after a search in PBEsol, and corrected for its size, with the 4f electrons of Er held in the core, as many as Er³⁺ has", "program": "VASP 6.6.1, with our DFT code for the band gap and the permittivities, and pydefect 0.10.1 for the correction", "known_error": "This sort of defect wasn't checked systematically, but donors' levels deeper than 0.1 eV were 0.3 eV from measured ones on average, and anion vacancies' 0.5 eV; any level at which the 4f shell of Er gains or loses an electron is missing, and so is any charge that needs one."}, "notes": ["VASP then ran HSE06 on one of the defect's structures and on the perfect cell, with the atoms held. Those are the states that were stable in r²SCAN or might become so, and the hybrid hasn't tested any other charge. The valence-band top is the perfect cell's highest level, moved by r²SCAN's step from its k-point to the true top, and the gap of 1.9 eV is HSE06's by our DFT code.", "The 4f electrons of Er are held in the core, so any band edge, level or trapping that they would bring is left out.", "An electron that might trap itself beside it wasn't sought. Only the nearest neighbours are listed, so longer bonds may be left out.", "The remaining notes are on the crystal's structure and ground state.", "The gap in r²SCAN is typically 20 to 30% too narrow, by our tests."], "caution": "Some of these results are doubtful; see the notes after them.", "structure": {"cell": {"a": 6.404, "b": 11.076, "c": 6.37, "beta": 109.55}, "sites": [["Sc", "2a", 0, 0, 0], ["Sc", "2d", 0, 0.5, 0.5], ["Sc", "4g", 0, 0.3328, 0], ["S", "4i", 0.2622, 0, 0.7556], ["S", "8j", 0.2487, 0.338, 0.7595]], "relaxed_in": "r²SCAN", "starting_structure": "a calculated one from the Materials Project"}, "values": {"host_band_gap_eV": 1.92, "stable_charges": [0], "transition_levels": []}, "ground_state": {"method": "r²SCAN", "program": "our DFT code", "energy_above_hull_meV_per_atom": 0, "magnetic_order": "none"}, "notes_on_the_results": {"notes": ["Charges from +2 to −2 were calculated, in a supercell of 50 atoms whose images lie 10.4 Å apart. There, at one mean-value k-point, away from Γ, VASP relaxed 18 defect structures with PBEsol, and then, with r²SCAN, the best at each charge that the defect held. A relaxation stops, often at its first step in the second functional, once it is predicted to gain under 4 meV more in the first or 8 meV in the second, and that gain is counted. One that runs out of steps may have up to 50 meV left. The size correction (after Kumagai and Oba) uses a static permittivity of 20 to 22 by axis. Of three sites it is on the one that is lowest at a charge of 0, by 0.22 and 0.22 eV in PBEsol. Its other charges were started only there, and on another site its levels may differ.", "The defect is neutral at every Fermi level, with no level found in the gap. No positive state was found to be stable in the gap. No negative state was found to be stable in the gap.", "Counting from the valence-band top, the study from r²SCAN's energies, in the same gap, has no level in the gap.", "At a charge of 0, it has 6 S at 2.64 to 2.67 Å, where Sc had 6 S at 2.59 Å.", "Another form of this crystal is 4 meV per atom lower, so this one may be unstable to a distortion that this supercell can't hold."]}, "run_times": {"this_property": ["Our DFT code, r²SCAN single point (10 atoms, 36 k-points): 8 s on 4 vCPUs (AMD EPYC).", "Our DFT code, HSE06 single point with band energies (10 atoms, 80 k-points, bands at 2 k-points): 86 s on 16 vCPUs (AMD EPYC).", "Our DFT code, r²SCAN single point with band energies (10 atoms, 100 k-points, bands at 4 k-points): 8 s on 4 vCPUs (AMD EPYC).", "Our DFT code, r²SCAN DFPT Γ-point phonons, permittivity and Born charges with their ground state (10 atoms, 80 k-points, further k-points of its own for the field's response): 44 s on 16 vCPUs (AMD EPYC).", "pydefect, finite-size charge corrections, 17 runs: 2 to 3 s each on 4 vCPUs (AMD EPYC), summing to 35 s.", "Its runs, timed or not, include those on the perfect crystal, and the semilocal search for the defect's structures."]}}